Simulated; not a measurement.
{"formula": "YI2F", "space_group": "Immm", "property": "refractive index and optical absorption", "method": {"name": "r²SCAN+rVV10 by independent particles, moved to HSE06's gap, without excitons, local fields, phonons or spin–orbit coupling", "program": "dft", "known_error": "In our tests on 54 crystals with direct gaps over 1.2 eV, it missed the refractive index measured below the gap by 3% on average, while Abbe numbers were about a quarter too high, and absorption near the edge was often only half the measured."}, "notes": ["Local fields would lower the index and the absorption most for light polarised perpendicular to its layers. In our tests on four layered semiconductors, that index less the one within the layers was 0.2 to 0.6 too high, so a large birefringence may be half the real one, and a small one many times too small or of the wrong sign. If p, d or f levels of I form a band edge, spin–orbit coupling mixes them, which can brighten a weak or forbidden transition, though not one that parity forbids, and can shrink the spread between polarisations.", "The onsets share the error of HSE06's gap. In our tests on 150 semiconductors to which it gave 1 to 4 eV, HSE06 missed the measured gap by 0.3 eV on average, and was up to about 1 eV too narrow in ionic ones.", "Coordinates of k are in the reciprocal axes of the conventional cell.", "The remaining notes are on the crystal's structure and ground state.", "The gap of a halide in r²SCAN+rVV10 is typically 25 to 35% too narrow, by our tests.", "With spin–orbit coupling a gap in r²SCAN+rVV10 is usually too narrow, so it needn't be nearer the real one than the gap without."], "caution": "Some of these results are doubtful; see the notes after them.", "values": {"refractive_index_at_long_wavelengths": 1.95, "electronic_permittivity": 3.82, "refractive_index_at_589_nm": 2.02, "refractive_index_at_589_nm_by_polarisation": {"along a": 2.16, "along b": 1.8, "along c": 2.09}, "birefringence_at_long_wavelengths": 0.299, "birefringence_at_589_nm": 0.357, "abbe_number": 19, "onset_of_direct_absorption_at_1_per_μm_eV": 3.92, "onset_above_band_gap_eV": 0.58, "onset_of_direct_absorption_at_10_per_μm_eV": 4.13, "direct_absorption_at_589_nm_per_μm": 0, "efficiency_of_an_ideal_solar_cell_0.5_μm_thick_by_direct_absorption_percent": 0.1}, "structure": {"cell": {"a": 4.318, "b": 4.319, "c": 14.493}, "sites": [["Y", "2a", 0, 0, 0], ["I", "4j", 0.5, 0, 0.1472], ["F", "2d", 0.5, 0, 0.5]], "relaxed_in": "r²SCAN+rVV10", "starting_structure": "a calculated one from the Alexandria database"}, "ground_state": {"method": "r²SCAN+rVV10", "program": "dft", "energy_above_hull_meV_per_atom": 46, "magnetic_order": "none"}, "notes_on_the_results": {"notes": ["Every transition is moved up by 0.61 eV, which makes the least direct gap 3.54 eV, as in HSE06. The band gap in HSE06 is 3.33 eV, and without phonons nothing is absorbed between the two.", "The transition across r²SCAN+rVV10's least direct gap, at the zone-boundary point k = (0, 0, 1), is forbidden or nearly so: its Kane energy 2|p|²/m is under 0.01 eV. The first transition at that point whose mean Kane energy is 1 eV or more lies 0.72 eV higher.", "Direct absorption that is under 1 per μm, but can still matter in a thick piece, begins at the least direct gap of 3.54 eV.", "Some polarisation reaches 1 per μm at 3.89 eV, and at 5.10 eV all of them do, a spread of 1.21 eV. By axis, it is first reached at 4.04 eV along a, 5.10 eV along b and 3.89 eV along c.", "Up to 11 eV, the mean ε₂, smoothed by 0.1 eV, has peaks of 2.9 at 4.3 eV, 7.0 at 6.5 eV, 5.1 at 7.9 eV and 4.3 at 9.5 eV.", "Spin–orbit coupling, which is left out, narrows the least direct gap by 0.10 eV, and may move the onsets by as much."]}, "run_times": {"this_property": ["HSE06 single point with band energies (4 atoms, 64 k-points, bands at 3 k-points): 6 s on 16 vCPUs (Intel Xeon).", "r²SCAN+rVV10 single point with independent-particle optics (4 atoms, 147 k-points, 55 bands, k·p interpolation between the k-points): 41 s on 4 vCPUs (Intel Xeon).", "r²SCAN+rVV10 single point with independent-particle optics (4 atoms, 147 k-points, 1 k-point for the optics, 16 empty bands): 17 s on 4 vCPUs (Intel Xeon).", "Together these used 5.5 vCPU-minutes."]}}